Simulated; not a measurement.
{"formula": "Ag3AsS4", "space_group": "Pmn2_1", "property": "self-trapping of a carrier as a small polaron", "of": {"carrier": "hole"}, "method": {"name": "r²SCAN supercell at one k-point, searched from several distortions in PBEsol, with the carrier's self-interaction avoided by taking its energy from an orbital of the distorted, neutral cell and its forces from a run with a twentieth of it", "program": "VASP 6.6.1, with our DFT code for the permittivities", "known_error": "In 34 cases in oxides and halides, of which only three were free holes, it agreed with measurement on whether a carrier traps itself."}, "notes": ["A starting distortion around a single atom was calculated for S and Ag, and for no other element. A lower state may have been missed, since the starting structures covered two of the three sites of S.", "Only a few of the crystal's bonds and sites were distorted, so a trap elsewhere isn't ruled out.", "The remaining notes are on the crystal's structure and ground state.", "r²SCAN puts Cu's and Ag's filled d levels too high, so such a compound's gap is typically 0.6 to 1.1 eV too narrow, and can close."], "values": {"trapping_energy_eV": 0.0}, "structure": {"cell": {"a": 7.817, "b": 6.987, "c": 6.615}, "sites": [["Ag", "2a", 0, 0.1495, 0], ["Ag", "4b", 0.2327, 0.3096, 0.46], ["As", "2a", 0, 0.8143, 0.4792], ["S", "2a", 0, 0.1029, 0.6101], ["S", "2a", 0, 0.8132, 0.1485], ["S", "4b", 0.2294, 0.6592, 0.5839]], "relaxed_in": "r²SCAN", "starting_structure": "a measured one from the Crystallography Open Database"}, "ground_state": {"method": "r²SCAN", "program": "our DFT code", "energy_above_hull_meV_per_atom": 0, "magnetic_order": "none"}, "notes_on_the_results": {"notes": ["The supercell has 48 atoms, and its images lie 9.6 Å apart. In that cell, at one mean-value k-point, away from Γ, VASP relaxed six starting distortions with PBEsol, in which none bound the hole, and then the likeliest of them with r²SCAN. In r²SCAN, at that k-point, the undistorted cell's highest filled orbital is 49% on Ag and 49% on S, counting only what lies within spheres about the atoms.", "No self-trapped hole was found. From the likeliest starting structure it spread too far to count as localised in both functionals, even when the forces that it exerts on the atoms were artificially increased. So the trapping energy is given as 0. A large polaron, wider than the cell, isn't ruled out."]}, "run_times": {"this_property": ["Our DFT code, r²SCAN single point (16 atoms, 36 k-points): 10 s on 4 vCPUs (AMD EPYC).", "Our DFT code, r²SCAN DFPT Γ-point phonons, permittivity and Born charges with their ground state (16 atoms, 72 k-points, 294-point k-mesh for the density and further k-points of its own for the field's response): 5.4 min on 16 vCPUs (AMD EPYC).", "pydefect, finite-size charge corrections: 2 s on 4 vCPUs (AMD EPYC)."]}}